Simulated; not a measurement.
{"formula": "RbH2PO4", "space_group": "I-42d", "property": "relaxed structure and ground state", "method": {"name": "r²SCAN+rVV10", "program": "dft", "in_general": "The crystal is relaxed with density functional theory in a plane-wave PAW code, using r²SCAN+rVV10, with spin. That is r²SCAN, a meta-GGA functional, with the nonlocal rVV10 term for dispersion forces. DFT starts from a learned potential's guess (PET-MAD or PET-OMat) where that lies near the starting structure, and from the starting structure too where the guess goes far. A few collinear magnetic orders are tried wherever a moment survives, and the relaxation keeps the starting symmetry unless such an order lowers it. All this is at 0 K, for perfectly ordered crystals, without zero-point energy, spin–orbit coupling or a Hubbard U.", "caveats": ["In the real crystal, the H of each of the shortest hydrogen bonds lies in one of two places at random. Here it lies midway between them."]}, "structure": {"cell": {"a": 7.5, "c": 7.198}, "sites": [["Rb", "4a", 0, 0, 0], ["H", "8d", 0.3606, 0.25, 0.125], ["P", "4b", 0, 0, 0.5], ["O", "16e", 0.0903, 0.6433, 0.8719]], "relaxed_in": "r²SCAN+rVV10", "starting_structure": "a calculated one from the Materials Project", "before_relaxation": {"space_group": "I-42d", "cell": {"a": 7.63, "c": 7.481}, "sites": [["Rb", "4a", 0, 0, 0], ["H", "8d", 0.3651, 0.25, 0.125], ["P", "4b", 0, 0, 0.5], ["O", "16e", 0.0918, 0.6406, 0.8681]]}}, "values": {"volume_Å3_per_atom": 12.65, "density_g_per_cm3": 2.99, "formation_energy_eV_per_atom": -1.986, "cohesive_energy_eV_per_atom": 4.54, "band_gap_eV": 6.2, "least_direct_gap_eV": 6.24, "magnetic_order": "none"}, "notes_on_the_results": {"notes": ["Relaxed RbH₂PO₄: space group I-42d, 16 atoms in the primitive cell, 12.65 Å³ per atom, 2.99 g/cm³", "Neighbours: Rb has 8 O (4 at 2.91 and 4 at 3.00 Å). H has 2 O at 1.20 Å (177° apart). P has 4 O at 1.54 Å. O has 1 H at 1.20 Å, 1 P at 1.54 Å and 2 Rb at 2.91 and 3.00 Å.", "Formation energy: −1.986 eV per atom, from bcc Rb (space group Im-3m), H₂ molecules, black P (space group Cmce; measured enthalpies start from red P or else from white P, which lies higher) and O₂ molecules.", "Magnetism: no moments survive from a start with parallel spins.", "Band gap (r²SCAN+rVV10): 6.20 eV, indirect, from a point near k = (0.27, 0.27, 0) to Γ. The least direct gap is 6.24 eV, at Γ. Here k is in the reciprocal axes of the conventional cell."]}, "run_times": {"this_calculation": ["The learned potential PET-MAD, first guess at the structure, which DFT may not use (16 atoms): 11 s on 4 vCPUs (AMD EPYC).", "r²SCAN+rVV10 single point, 2 runs (16 atoms): 21 s (192 k-points) and 36 s (45 k-points, spin-polarised) on 4 vCPUs.", "r²SCAN+rVV10 relaxation (16 atoms, 45 k-points, 7 steps): 66 s on 4 vCPUs (Intel Xeon).", "r²SCAN+rVV10 single point with band energies, 2 runs (16 atoms, 45 k-points): 12 s (bands at 10 k-points) and 21 s (bands at 36 k-points) on 4 vCPUs.", "Together these used 11 vCPU-minutes."]}}